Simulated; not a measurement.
{"step": "Pt(cyclo[CH2CH2CHCHCH2CHCHCH])(CH3)2* → Pt(CH3)2* + cyclo[CH2CH2CHCHCH2CHCHCH]*", "face": "PtSi(011)", "about": "Part of a network of reactions for the thermal atomic layer deposition of PtSi on itself. The slab was cut from the crystal at rev-vdW-DF2's lattice (a = 5.657, b = 3.626, c = 5.967 Å), and is 8.2 Å thick, with its lowest 50% of atoms held and Si outermost. In rev-vdW-DF2 it had the lowest surface energy of 37 endings of 9 low-index faces that aren't polar, each in its smallest cell, at chemical potentials midway between those of the film's equilibria with its two neighbouring solids. In rev-vdW-DF2's tests of this slab with Cl, CO and an adatom, a finer k-mesh than the energies' moved an energy of adsorption by up to 0.02 eV (1.4%), and more held layers by 0.11 eV (9.7%), where the percentages are of those energies' mean size.", "method": "Plane-wave PAW DFT in our DFT code. rev-vdW-DF2 made the structures and vibrations, from starts that learned potentials proposed, and r²SCAN+rVV10, optB88-vdW and RPBE are single points on those structures. optB88-vdW is close kin to rev-vdW-DF2, so their agreement shows little, and RPBE has no dispersion, so it binds large fragments too weakly. A star marks what is adsorbed. Each fragment is alone in its cell on a clean face, where a film that grows is crowded and rough. Energies are electronic, with no zero-point energy unless they say so. The slab is Pt48Si48, with its lowest 48 atoms held, in a cell of 1.58 nm² by 27.5 Å, with a dipole correction. Its k-mesh is 2×2 shifted for structures and 2×2 shifted for energies, which are extrapolated from a Gaussian smearing of 0.2 eV. Each energy had a search for lower electronic states. rev-vdW-DF2's also tested for a magnet, and the other methods have spin only where it found one. Wavenumbers are with the slab held still, so by the reduced mass the stretch of a bond to one of its atoms is too low, by up to about half where that atom is much the lighter. Reactants and products are each at their lowest found, and apart, from runs that aren't among those timed here. Atoms count as bonded within 1.22 times the sum of their covalent radii plus 0.1 Å, and hollows of different stacking aren't told apart.", "search": "The learned potential PET-MAD began 32 scans, and refined the lowest, which it also tried at 24 other places. Another learned potential climbed from 32 copies of the lowest tops. DFT tried 4 of the lowest paths, and a lower one may exist. Moves between sites and conformers are taken to be faster than the step. One calculator jumped between all these structures, which is the likely cause of any warning on its trajectory's energy.", "known_errors": ["Against 15 barriers of small molecules on Ru, Rh, Ir and NiAl, derived from measurements (three are those of functionals that match molecular beams, one of them RPBE), the mean absolute error was 0.41 eV (46% of the mean size) in rev-vdW-DF2, 0.50 (55%) in r²SCAN+rVV10, 0.35 (39%) in optB88-vdW and 0.16 (18%) in RPBE. On average rev-vdW-DF2 put the 7 from the gas 0.56 eV (77%) too low, the 5 splittings on the surface 0.29 eV (31%) too low and the 3 recombinations 0.28 eV (22%) too high. In rev-vdW-DF2, 29 differences between them of over 0.2 eV (0.87 on average) were 58% off, and 86% had the right sign. So rev-vdW-DF2 missed our pass mark (0.2 eV and 25%, with differences under 50% off and 85% right in sign). RPBE met it. Trends between faces are barely tested. No measured case had a halogen, a precursor or a large ligand, or was on Mo or a silicide.", "In all 26 whole reactions that were checked against tabulated enthalpies (of metal halides, carbonyls and RuO₄), all four methods put the way from the gaseous precursor to the film too far uphill, by a mean 1.6 to 1.9 eV a molecule (47% to 57% of the mean size). Their spread doesn't show this error, and how it's shared among the steps is unknown.", "A random 162 steps were searched again on PET-MAD alone, about three times as hard and from another seed. In rev-vdW-DF2 its top was over 0.1 eV lower (about 14% of a typical barrier) in 24, and that much higher in 11. Only 10 of the lower ones were converged saddles that lead to the products, and those were at most 0.5 eV lower.", "As a test of the program alone, VASP made r²SCAN+rVV10 single points on the same structures for 1099 steps of smaller fragments without spin. Its barriers differed from our DFT code's by a mean 0.004 eV (0.6% of their mean size), and by at most 0.03."], "outcome": "The top is a saddle that was converged on DFT's forces, with a negative curvature along its mode. DFT relaxations from its two sides gave the structures before and after it. Those could stop at 0.05 eV/Å, so either may be a shelf and no true minimum. The saddle's mode hardly changes the reacting Pt–C distance, so it's mainly another motion, such as a turn, a slide or an approach to the slab.", "top_above_the_reactants_eV": {"rev-vdW-DF2": 1.04, "r²SCAN+rVV10": 1.14, "optB88-vdW": 0.96, "RPBE": 0.98, "range": "0.18 eV, 17% of their mean size (0.18 eV without RPBE)"}, "reaction_energy_eV": {"rev-vdW-DF2": -0.88, "r²SCAN+rVV10": -1.1, "optB88-vdW": -0.8, "RPBE": -0.89, "range": "0.30 eV, 33% of their mean size (0.30 eV without RPBE)", "signs": "agree"}, "rates": {"about": "By transition-state theory, at kT/h over the highest in free energy of the top and the two sides, with no tunnelling, diffusion or count of equivalent paths. Where two fragments meet, a constant is per site, and is to be multiplied by both coverages. The adsorbate's atoms vibrate harmonically on a rigid slab, with imaginary modes and those under 50 cm⁻¹ raised to that, which understates the entropy of what is loosely bound.", "°C": [200, 300, 400], "forward": {"rev-vdW-DF2_zero_point_change_to_the_top_eV": -0.08, "rev-vdW-DF2_prefactor_over_the_top_at_300_°C_per_s": "1.2e+13", "log10_rate_constant_per_s": {"rev-vdW-DF2": [2.7, 4.6, 5.9], "r²SCAN+rVV10": [1.7, 3.7, 5.2], "optB88-vdW": [3.6, 5.3, 6.5], "RPBE": [3.3, 5.1, 6.3], "range": [1.9, 1.6, 1.3], "range_without_RPBE": [1.9, 1.6, 1.3]}}, "backward": {"rev-vdW-DF2_zero_point_change_to_the_top_eV": -0.03, "rev-vdW-DF2_prefactor_over_the_top_at_300_°C_per_s": "3.4e+12", "log10_rate_constant_per_s": {"rev-vdW-DF2": [-7.7, -4.1, -1.6], "r²SCAN+rVV10": [-11.0, -6.8, -3.9], "optB88-vdW": [-5.9, -2.7, -0.4], "RPBE": [-7.1, -3.7, -1.2], "range": [5.1, 4.1, 3.5], "range_without_RPBE": [5.1, 4.1, 3.5]}}}, "in_rev-vdW-DF2": {"apart": {"Pt(cyclo[CH2CH2CHCHCH2CHCHCH])(CH3)2*": "Pt to 1 Si; C to 1 Si", "Pt(CH3)2*": "Pt to 2 Pt and 2 Si", "cyclo[CH2CH2CHCHCH2CHCHCH]*": "C to 1 Pt (×2); C to 1 Si (×3)"}, "along_the_path": {"before": {"eV_against_the_top_on_the_structures_mesh": -0.75, "parting_Pt1–C17_Å": 2.29, "bonded": "Pt to 1 Si; C to 1 Si"}, "top": {"eV_against_the_top_on_the_structures_mesh": 0.0, "parting_Pt1–C17_Å": 2.24, "bonded": "Pt to 1 Si; C to 1 Si"}, "after": {"eV_against_the_top_on_the_structures_mesh": -1.06, "parting_Pt1–C17_Å": 3.76, "bonded": "Pt to 2 Pt and 2 Si; C to 1 Si"}}, "at_the_top": {"bonds_to_the_slab_Å": {"Pt1–Si(s)": [2.35], "C27–Si(s)": [1.96]}, "own_bonds_Å": {"Pt1–C2": 2.12, "Pt1–C6": 2.08, "C10–C12": 1.34, "C12–C14": 1.51, "Pt1–C17": 2.24, "C14–C17": 1.52, "Pt1–C19": 2.5, "C17–C19": 1.39, "C19–C21": 1.5, "C21–C24": 1.54, "C10–C27": 1.5, "C24–C27": 1.54}, "bader_charge_e": -0.79, "bader_charges_e": {"Pt1": -0.04, "C2": -0.12, "C6": -0.13, "C10": -0.04, "C12": -0.03, "C14": 0.06, "C17": -0.04, "C19": -0.08, "C21": 0.02, "C24": 0.05, "C27": -0.58}, "work_function_eV": {"clean": 5.07, "with_it": 4.49}, "largest_move_of_a_slab_atom_Å": 0.07, "wavenumbers_cm-1": "27i 36 57 80 88 97 116 127 144 166 181 188 200 228 246 267 273 290 317 376 403 475 520 532 568 662 691 703 720 744 767 770 787 817 824 843 856 930 952 959 991 1007 1025 1065 1116 1148 1156 1172 1185 1200 1226 1266 1293 1310 1321 1334 1351 1367 1388 1391 1398 1404 1418 1423 1448 1511 1629 2681 2860 2885 2913 2923 2923 2932 2963 2981 2997 3010 3012 3016 3026 3037 3050 3062", "structure_Å": "Pt1 0.00 0.00 2.15; C2 -0.92 -1.39 3.45; H3 -1.97 -1.08 3.60; H4 -0.89 -2.41 3.04; H5 -0.39 -1.38 4.42; C6 1.43 -1.51 2.10; H7 1.07 -2.47 1.71; H8 1.75 -1.65 3.15; H9 2.29 -1.17 1.50; C10 2.12 3.22 2.44; H11 3.10 3.14 1.95; C12 1.87 2.28 3.38; H13 2.67 1.55 3.53; C14 0.70 2.11 4.31; H15 0.43 3.07 4.79; H16 1.02 1.46 5.13; C17 -0.56 1.50 3.72; H18 -1.09 0.83 4.40; C19 -1.31 2.06 2.70; H20 -2.30 1.60 2.53; C21 -1.22 3.43 2.09; H22 -2.21 3.89 2.31; H23 -1.26 3.34 0.98; C24 -0.16 4.48 2.45; H25 -0.56 5.44 2.05; H26 -0.14 4.62 3.54; C27 1.28 4.34 1.93; H28 1.81 5.29 2.18; Si(s) 0.32 1.04 0.07; Si(s) 1.49 4.38 -0.01"}}, "doubts": ["Some of these results are doubtful; see the notes after them."], "notes_on_the_results": {"doubts": ["Pt(CH3)2* has a pose 0.10 eV lower in rev-vdW-DF2 that counts as broken, though its Pt–C distance is only 2.73 Å, so its energy depends on where a bond is taken to end.", "cyclo[CH2CH2CHCHCH2CHCHCH]* moves an atom of the slab by 1.34 Å, so it doesn't simply lie on the face as that was cut."]}, "run_times": ["a search for a fragment's poses with the learned potential PET-MAD (124 atoms): 962 s on 16 vCPUs (AMD EPYC).", "a search for a step's saddles with the learned potential PET-MAD (124 atoms): 2,631 s on 16 vCPUs (Intel Xeon).", "rev-vdW-DF2 search for a saddle and its ends in our DFT code, with the learned potential PET-MAD choosing the steps, 2 runs (124 atoms): 1,301 to 2,035 s each on 16 vCPUs (AMD EPYC, Intel Xeon).", "rev-vdW-DF2 relaxation of a slab in our DFT code (96 atoms): 43 s on 16 vCPUs (AMD EPYC).", "rev-vdW-DF2 single point on a slab in our DFT code, with a search for lower electronic states, 3 runs (96 to 124 atoms): 36 to 827 s each on 16 vCPUs (AMD EPYC, Intel Xeon).", "r²SCAN+rVV10 single point on a slab in our DFT code, with a search for lower electronic states, 2 runs (96 to 124 atoms): 139 to 164 s each on 16 vCPUs (AMD EPYC).", "optB88-vdW single point on a slab in our DFT code, with a search for lower electronic states, 2 runs (96 to 124 atoms): 39 to 119 s each on 16 vCPUs (AMD EPYC, Intel Xeon).", "RPBE single point on a slab in our DFT code, with a search for lower electronic states, 2 runs (96 to 124 atoms): 25 to 37 s each on 16 vCPUs (AMD EPYC).", "searches for saddles and their ends with a learned potential, and not DFT (124 atoms): 10 s on one shared H100.", "rev-vdW-DF2 force constants of an adsorbate by finite differences in our DFT code, 5 runs (124 atoms): 755 to 3,152 s each on 16 vCPUs (AMD EPYC, Intel Xeon)."]}